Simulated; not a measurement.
{"formula": "Ba2P2TeO9", "space_group": "P-1", "property": "point defect", "of": {"defect": "Ba on Te's site"}, "method": {"name": "r²SCAN supercell at one k-point, searched from several starting structures in PBEsol, relaxed in VASP, given its energies by single points in our DFT code, corrected for its size, and set against HSE06's band edges", "program": "VASP 6.6.1 for the supercells' structures, with our DFT code for their energies, our DFT code for the band edges and the permittivity, and pydefect 0.10.1 for the correction", "known_error": "This sort of defect wasn't checked systematically, but donors' levels deeper than 0.1 eV were 0.4 eV from measured ones on average, and anion vacancies' 0.6 eV, and localised holes were up to 0.8 eV too deep; formation energies were 0.5 eV off for Schottky and Frenkel pairs, nearly all in halides, and a like calculation of neutral oxygen vacancies was 0.8 eV off. All those tests but the oxygen vacancies' had VASP's energies for the supercells, and not our DFT code's. The cells weren't relaxed again in our DFT code, which would usually change the energies only slightly."}, "notes": ["Charges from +2 to −2 were calculated, in a supercell of 84 atoms whose images lie 10.3 Å apart. There, at one mean-value k-point, away from Γ, VASP relaxed 14 defect structures with PBEsol, and then, with r²SCAN, the best at each charge that the defect held. A relaxation stops, often at its first step in the second functional, once it is predicted to gain under 4 meV more in the first or 8 meV in the second, and that gain is counted. One that runs out of steps may have up to 50 meV left. The size correction (after Kumagai and Oba) uses a static permittivity of 8.0 to 15.3 by axis.", "The remaining notes are on the crystal's structure and ground state.", "The gap in r²SCAN is typically 20 to 30% too narrow, by our tests."], "caution": "Some of these results are doubtful; see the notes after them.", "values": {"host_band_gap_eV": 5.16, "stable_charges": null, "transition_levels": [{"charges": "0/-1", "above_valence_band_eV": null, "below_conduction_band_eV": null}, {"charges": "-1/-2", "above_valence_band_eV": 1.99, "below_conduction_band_eV": 3.18, "kind": "hole localised at the defect"}], "formation_energy_with_fermi_level_at_valence_band_top_eV": {"0": null, "-1": 4.12, "-2": 6.11}, "formation_energy_with_fermi_level_in_mid_gap_eV": 0.95, "growth_for_these_energies": {"favours_the_defect": "most", "chemical_potentials_from_elements_at_0_K_eV": {"Ba": -6.55, "Te": -0.99}, "in_equilibrium_with": ["O₂ gas at 1000 K and 1 bar", "solid Ba₃(PO₄)₂ from the Materials Project"]}, "opposite_growth": {"chemical_potentials_from_elements_at_0_K_eV": {"Ba": -6.86, "Te": 0.0}, "in_equilibrium_with": ["elemental Te", "solid P₂Te₂O₉ from the Materials Project"], "adds_to_formation_energy_eV": 1.3}, "unpaired_electrons": {"-1": 1, "-2": 0}}, "structure": {"cell": {"a": 6.955, "b": 7.407, "c": 8.934, "alpha": 76.84, "beta": 80.1, "gamma": 75.66}, "sites": [["Ba", "2i", 0.1027, 0.3834, 0.2434], ["Ba", "2i", 0.3673, 0.8052, 0.4173], ["P", "2i", 0.1381, 0.1213, 0.6463], ["P", "2i", 0.3775, 0.5193, 0.8172], ["Te", "2i", 0.3525, 0.8883, 0.9555], ["O", "2i", 0.0366, 0.7083, 0.3494], ["O", "2i", 0.0687, 0.9352, 0.6745], ["O", "2i", 0.199, 0.5261, 0.94], ["O", "2i", 0.2767, 0.1104, 0.7763], ["O", "2i", 0.2799, 0.149, 0.4942], ["O", "2i", 0.3302, 0.5211, 0.6568], ["O", "2i", 0.3792, 0.0726, 0.0998], ["O", "2i", 0.4476, 0.6544, 0.1439], ["O", "2i", 0.4688, 0.6999, 0.8051]], "relaxed_in": "r²SCAN", "starting_structure": "a calculated one from the Materials Project"}, "ground_state": {"method": "r²SCAN", "program": "our DFT code", "energy_above_hull_meV_per_atom": 0, "magnetic_order": "none"}, "notes_on_the_results": {"notes": ["Aligned by the mean electrostatic potential, HSE06's valence-band top lies 0.75 eV below r²SCAN's, and its conduction-band bottom 0.31 eV above r²SCAN's, whose gap is 4.10 eV with the supercell's settings. These values leave out spin–orbit coupling, which narrows the ground state's gap by 0.03 eV. Unless it is said below, a deep level stays put while those edges move, so its depth changes by that edge's shift.", "The formation energies and levels are from single points in our DFT code with r²SCAN, at the same k-point, on the structures that VASP relaxed: the perfect cell's and the defect's at charges of +2, +1, 0, −1 and −2, and also as the trapped hole distorts it. The elements' energies are our DFT code's too, as the chemical potentials are. The structures, the spins, the orbitals that decide which states count and the relaxation that follows a capture are VASP's. So are r²SCAN's own gap and band edges above, and the energy by which the perfect crystal traps a carrier, which therefore compares only roughly with the energies here.", "The level (0/−1) isn't given: a further hole may well be held like the one before it, but this method can't show how deeply. At the level (−1/−2) the hole is localised on and around one Te (one with 4 O neighbours). Its energy is taken from the orbital that it empties, in the distorted cell with that orbital filled, since r²SCAN would spread it out, and moves with the valence-band top from r²SCAN to HSE06. In our tests holes that spread this far over their neighbours came out 0.2 to 0.3 eV too deep in a cell of the usual size.", "At a charge of −2, it has 8 O at 2.58 to 3.14 Å, where Te had 5 O at 1.92 to 2.18 Å, and lies 0.8 Å off the site. At a charge of +1, with one unpaired electron and 80% of the atoms' spin on two O, it has 8 O at 2.53 to 3.04 Å, where Te had 5 O at 1.92 to 2.18 Å, and lies 1.4 Å off the site, and one O atom has moved 1.8 Å off its site, and two O have formed a bond of 1.37 Å. At a charge of −1 the defect has the localised hole. 30% of its orbital is on one Te, with 53% in all on three O nearby. The Te's 4 bonds to O, of 1.86 to 2.38 Å, shorten by between 0.01 and 0.20 Å. Another bond of 2.55 Å, between one O and one Te, shortens by 0.38 Å.", "The following capture's numbers are only for information, and aren't settled, since the carrier is loosely trapped, and in GaN such a one's emission came out 0.8 eV too low. At a charge of −1 the defect can capture an electron from the conduction-band bottom, which frees 3.18 eV. The atoms then move, by 4.9 amu^½ Å in mass-weighted distance, and give 1.53 eV to phonons, so the emission peaks at 1.65 eV. Of that relaxation, 0.45 eV is the correction for the cell's size, mostly for the ions' polarisation beyond it. The motion and its forces are only those within the cell. By the forces that set off that motion, the phonons' mean energy is 67 meV, and so the Huang–Rhys factor is 23. That makes the band 0.75 eV wide at half its height in the cold, and 0.81 eV at 300 K. The two states' parabolas cross 0.44 eV up, which is the classical barrier to capture without light. Any error in HSE06's gap passes into these energies.", "These further numbers aren't settled. A state at a charge of 0 isn't counted, since this method can't put a further, loosely held hole on the same footing as the trapped first one. If it is counted, then by r²SCAN's own states, at +2, +1, 0, −1 and −2, without the trapped one, (0/−2) lies 1.74 eV above the valence-band top, and the metastable (0/−1) lies 1.78 eV above the valence-band top.", "By this method a hole also traps itself in the perfect crystal, by 1.00 eV, so no more than the rest of its depth binds it to the defect. Whether a charge more positive than 0 is stable isn't known, since that turns on an energy that this method can't give.", "These numbers aren't settled, and are only for information. The charges that came out stable are +1, −1 and −2. With the Fermi level at the valence-band top, the formation energy came out at 2.67 eV at a charge of +1 and 3.91 eV or less at 0. A bound isn't a run's energy, but that of the next charge with a weakly bound carrier added. Counted from the valence-band top, the runs put the level (+1/−1) at 0.73 eV.", "O₂ is taken as no richer than at 1000 K and 1 bar, and all else is at 0 K. With the Fermi level less than 2.11 eV below the conduction-band bottom its energy is below zero, so it would form until it had pushed the Fermi level back. The supercell's shape and volume were held, and the strain around this Ba reaches its images, so the formation energies may be too high or too low.", "Only the nearest neighbours are listed, so longer bonds may be left out. HSE06 often makes so wide a gap too narrow, by a few tenths of an eV or, in the widest, by over 2 eV, so levels may lie further from one edge or both than is given, and one just inside the true gap may be missed. The edges' error also passes into the formation energies of charged states, and of those with a shallow or localised carrier."]}, "run_times": {"this_property": ["Our DFT code, r²SCAN single point (28 atoms, 24 k-points): 24 s on 4 vCPUs (AMD EPYC).", "Our DFT code, HSE06 single point with band energies (28 atoms, 18 k-points, bands at 3 k-points): 4.6 min on 16 vCPUs (AMD EPYC).", "Our DFT code, r²SCAN single point with band energies (28 atoms, 48 k-points, bands at 4 k-points): 13 s on 16 vCPUs (AMD EPYC).", "Our DFT code, r²SCAN DFPT Γ-point phonons, permittivity and Born charges with their ground state (28 atoms, 24 k-points, further k-points of its own for the field's response): 83 s on 16 vCPUs (AMD EPYC).", "pydefect, finite-size charge corrections, 25 runs: 2 to 8 s each on 4 vCPUs (AMD EPYC), summing to 68 s.", "Our DFT code, r²SCAN single point, 7 runs (84 atoms, 1 k-point): from 27 s to 3.1 min (spin-polarised, charged cell) on 4 vCPUs (Intel Xeon), summing to 11 min.", "Our DFT code, r²SCAN single point with band energies (28 atoms, 48 k-points, bands at 13 k-points): 1.8 min on 4 vCPUs (Intel Xeon).", "Its runs, timed or not, include those on the perfect crystal, and any on an element, but not those behind its hull of competing phases."]}}